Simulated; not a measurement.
{"material": "amorphous B₀.₅Ba₀.₅O₀.₉₁N₀.₂₃ on GaN", "family": "amorphous insulators on GaN and silicon carbide", "design": {"channel": "GaN", "host": "Ba", "guest": "B", "share": 0.5, "nitrogen": 0.2}, "what": "one periodic stack of amorphous B₀.₅Ba₀.₅O₀.₉₁N₀.₂₃ and GaN(0001), with two interfaces", "formula": "Ba28Ga120B28H18N134O58", "method": "Quenched from the melt with the learned potential PET-MAD, and partly relaxed in r²SCAN with the channel's inner planes held. The barriers use this stack's line-up, HSE06 edges for the channel, and dielectric-dependent PBE0 edges for the vibrating glass. The channel is two mirrored halves, whose backs are capped with hydrogen and face each other across a gap.", "check_against_measurements": {"summary": "Barriers for holes were compared with 18 photoemission values from three groups, mostly of simple oxides on GaN. A change of insulator within one group's values was 0.63 eV off, against 1.03 eV for predicting no change, but among the metal oxides alone it was hardly better than predicting no change. Barriers for electrons failed the same check (1.6 eV off, no better than no change), and oxynitrides, the interface's own dipole and the other properties are unchecked.", "properties": {"barrier for holes": {"bar": "missed, with an error in a change of 0.63 eV, where 0.5 was allowed and predicting no change gives 1.03", "least_change_taken_as_resolved": "0.65 eV"}}, "failed": {"barrier for electrons": "an error in a change of 1.63 eV, against a bar of 0.50 and 1.60 for predicting no change"}}, "known_limit": "Against 12 measured cases on GaN and SiC, ten of this method's conduction edges were within about 0.8 eV, as often high as low. MgO's was about 3 eV too low, and that of an oxide of Al and Ti 1.5 eV too high. So a change in the barrier for electrons between insulators was no better than predicting none.", "caveats": ["By our own rule, a cell is partly crystallised if its cations' strongest Bragg peak is over half a perfect crystal's. Glassy ones have 0.15 to 0.4 of it, and some lie between.", "The hybrid's gaps of these glasses can miss those of real films by about 2 eV either way. Silica's is 9.9 eV against a measured 8.9 (Afanas'ev and Stesmans, 2000), and MgO's barriers on GaN are 2.3 eV for holes and 0.1 for electrons, against a measured 1.2 and 2.8 (Supardan and colleagues, 2019)."], "quench_ps": 13.8, "partly_crystallised": false, "strongest_bragg_peak_of_the_cations": 0.16, "barriers_ev": {"electrons": 1.678, "holes": 0.49}, "r2scan_gap_at_one_k_point_ev": 0.979, "largest_force_left_ev_angstrom": 1.072, "structure_from_learned_potential": {"lattice_angstrom": [[9.567, 5.524, 0.0], [-9.567, 5.524, 0.0], [0.0, 0.0, 54.857]], "sites_fractional": [["Ga", 0.0052, 0.5077, 0.5114], ["Ga", 0.1716, 0.8321, 0.5104], ["Ga", 0.997, 0.9965, 0.5112], ["Ga", 0.1886, 0.3264, 0.5125], ["Ga", 0.3297, 0.6578, 0.5133], ["Ga", 0.3291, 0.1805, 0.5116], ["Ga", 0.5028, 0.4971, 0.5128], ["Ga", 0.6671, 0.8316, 0.5129], ["Ga", 0.507, 0.0056, 0.5123], ["Ga", 0.6642, 0.3277, 0.5135], ["Ga", 0.8348, 0.6665, 0.5037], ["Ga", 0.8375, 0.1675, 0.5116], ["N", 0.1714, 0.6675, 0.4988], ["N", 0.3368, 0.0082, 0.5022], ["N", 0.1571, 0.155, 0.4972], ["N", 0.3405, 0.5, 0.4996], ["N", 0.4982, 0.8312, 0.5018], ["N", 0.5045, 0.3339, 0.4996], ["N", 0.6659, 0.6645, 0.4995], ["N", 0.8309, 0.9987, 0.4995], ["N", 0.6712, 0.1678, 0.4988], ["N", 0.8325, 0.4964, 0.4999], ["N", 0.004, 0.8318, 0.4989], ["N", 0.0132, 0.3379, 0.5031], ["Ga", 0.1679, 0.6666, 0.4638], ["Ga", 0.3349, 0.0025, 0.465], ["Ga", 0.1656, 0.1656, 0.4631], ["Ga", 0.334, 0.5, 0.4644], ["Ga", 0.4995, 0.8329, 0.4652], ["Ga", 0.5011, 0.3337, 0.4644], ["Ga", 0.6635, 0.6661, 0.4635], ["Ga", 0.8328, 0.0, 0.4643], ["Ga", 0.6671, 0.1668, 0.4641], ["Ga", 0.8325, 0.4965, 0.4635], ["Ga", 0.0027, 0.8358, 0.4631], ["Ga", 0.0025, 0.3333, 0.4653], ["N", 0.0, 0.5, 0.4525], ["N", 0.1667, 0.8333, 0.4525], ["N", 0.0, 0.0, 0.4525], ["N", 0.1667, 0.3333, 0.4525], ["N", 0.3333, 0.6667, 0.4525], ["N", 0.3333, 0.1667, 0.4525], ["N", 0.5, 0.5, 0.4525], ["N", 0.6667, 0.8333, 0.4525], ["N", 0.5, 0.0, 0.4525], ["N", 0.6667, 0.3333, 0.4525], ["N", 0.8333, 0.6667, 0.4525], ["N", 0.8333, 0.1667, 0.4525], ["Ga", 0.0, 0.5, 0.4168], ["Ga", 0.1667, 0.8333, 0.4168], ["Ga", 0.0, 0.0, 0.4168], ["Ga", 0.1667, 0.3333, 0.4168], ["Ga", 0.3333, 0.6667, 0.4168], ["Ga", 0.3333, 0.1667, 0.4168], ["Ga", 0.5, 0.5, 0.4168], ["Ga", 0.6667, 0.8333, 0.4168], ["Ga", 0.5, 0.0, 0.4168], ["Ga", 0.6667, 0.3333, 0.4168], ["Ga", 0.8333, 0.6667, 0.4168], ["Ga", 0.8333, 0.1667, 0.4168], ["N", 0.1667, 0.6667, 0.4051], ["N", 0.3333, 1.0, 0.4051], ["N", 0.1667, 0.1667, 0.4051], ["N", 0.3333, 0.5, 0.4051], ["N", 0.5, 0.8333, 0.4051], ["N", 0.5, 0.3333, 0.4051], ["N", 0.6667, 0.6667, 0.4051], ["N", 0.8333, 1.0, 0.4051], ["N", 0.6667, 0.1667, 0.4051], ["N", 0.8333, 0.5, 0.4051], ["N", 0.0, 0.8333, 0.4051], ["N", 1.0, 0.3333, 0.4051], ["Ga", 0.1667, 0.6667, 0.3694], ["Ga", 0.3333, 1.0, 0.3694], ["Ga", 0.1667, 0.1667, 0.3694], ["Ga", 0.3333, 0.5, 0.3694], ["Ga", 0.5, 0.8333, 0.3694], ["Ga", 0.5, 0.3333, 0.3694], ["Ga", 0.6667, 0.6667, 0.3694], ["Ga", 0.8333, 1.0, 0.3694], ["Ga", 0.6667, 0.1667, 0.3694], ["Ga", 0.8333, 0.5, 0.3694], ["Ga", 0.0, 0.8333, 0.3694], ["Ga", 1.0, 0.3333, 0.3694], ["N", 0.0, 0.5, 0.3578], ["N", 0.1667, 0.8333, 0.3578], ["N", 0.0, 0.0, 0.3578], ["N", 0.1667, 0.3333, 0.3578], ["N", 0.3333, 0.6667, 0.3578], ["N", 0.3333, 0.1667, 0.3578], ["N", 0.5, 0.5, 0.3578], ["N", 0.6667, 0.8333, 0.3578], ["N", 0.5, 0.0, 0.3578], ["N", 0.6667, 0.3333, 0.3578], ["N", 0.8333, 0.6667, 0.3578], ["N", 0.8333, 0.1667, 0.3578], ["Ga", 0.0, 0.5, 0.3221], ["Ga", 0.1667, 0.8333, 0.3221], ["Ga", 0.0, 0.0, 0.3221], ["Ga", 0.1667, 0.3333, 0.3221], ["Ga", 0.3333, 0.6667, 0.3221], ["Ga", 0.3333, 0.1667, 0.3221], ["Ga", 0.5, 0.5, 0.3221], ["Ga", 0.6667, 0.8333, 0.3221], ["Ga", 0.5, 0.0, 0.3221], ["Ga", 0.6667, 0.3333, 0.3221], ["Ga", 0.8333, 0.6667, 0.3221], ["Ga", 0.8333, 0.1667, 0.3221], ["N", 0.1667, 0.6667, 0.3104], ["N", 0.3333, 1.0, 0.3104], ["N", 0.1667, 0.1667, 0.3104], ["N", 0.3333, 0.5, 0.3104], ["N", 0.5, 0.8333, 0.3104], ["N", 0.5, 0.3333, 0.3104], ["N", 0.6667, 0.6667, 0.3104], ["N", 0.8333, 1.0, 0.3104], ["N", 0.6667, 0.1667, 0.3104], ["N", 0.8333, 0.5, 0.3104], ["N", 0.0, 0.8333, 0.3104], ["N", 1.0, 0.3333, 0.3104], ["H", 0.3333, 1.0, 0.2918], ["H", 0.1667, 0.1667, 0.2918], ["H", 0.3333, 0.5, 0.2918], ["H", 0.5, 0.8333, 0.2918], ["H", 0.6667, 0.6667, 0.2918], ["H", 0.6667, 0.1667, 0.2918], ["H", 0.8333, 0.5, 0.2918], ["H", 0.0, 0.8333, 0.2918], ["H", 1.0, 0.3333, 0.2918], ["Ga", 0.9878, 0.4755, 0.0007], ["Ga", 0.1676, 0.8308, 0.0061], ["Ga", 0.0041, 0.0069, 0.9983], ["Ga", 0.1732, 0.3373, 0.0011], ["Ga", 0.3315, 0.6601, 0.001], ["Ga", 0.3311, 0.1653, 0.0009], ["Ga", 0.5035, 0.502, 0.0004], ["Ga", 0.6684, 0.8366, 0.9996], ["Ga", 0.5014, 0.9956, 0.9972], ["Ga", 0.6606, 0.3291, 0.9972], ["Ga", 0.8309, 0.6653, 0.0008], ["Ga", 0.8418, 0.1904, 0.9996], ["N", 0.158, 0.6575, 0.011], ["N", 0.3354, 0.9982, 0.0117], ["N", 0.1662, 0.167, 0.012], ["N", 0.3389, 0.5001, 0.0128], ["N", 0.4987, 0.8293, 0.0112], ["N", 0.497, 0.3321, 0.0115], ["N", 0.6702, 0.6715, 0.013], ["N", 0.8363, 0.0098, 0.0086], ["N", 0.6637, 0.1648, 0.0108], ["N", 0.8315, 0.4983, 0.0108], ["N", 0.0002, 0.8358, 0.0105], ["N", 0.0112, 0.3324, 0.0152], ["Ga", 0.1653, 0.6632, 0.0478], ["Ga", 0.3363, 0.0019, 0.0478], ["Ga", 0.1665, 0.1673, 0.0474], ["Ga", 0.3343, 0.4994, 0.0478], ["Ga", 0.5004, 0.8334, 0.0469], ["Ga", 0.5005, 0.3339, 0.047], ["Ga", 0.6663, 0.6672, 0.0478], ["Ga", 0.8338, 0.0022, 0.0462], ["Ga", 0.6661, 0.1666, 0.0464], ["Ga", 0.8323, 0.4989, 0.0468], ["Ga", 0.9982, 0.8339, 0.0476], ["Ga", 0.0012, 0.3327, 0.0491], ["N", 0.0, 0.5, 0.059], ["N", 0.1667, 0.8333, 0.059], ["N", 0.0, 0.0, 0.059], ["N", 0.1667, 0.3333, 0.059], ["N", 0.3333, 0.6667, 0.059], ["N", 0.3333, 0.1667, 0.059], ["N", 0.5, 0.5, 0.059], ["N", 0.6667, 0.8333, 0.059], ["N", 0.5, 0.0, 0.059], ["N", 0.6667, 0.3333, 0.059], ["N", 0.8333, 0.6667, 0.059], ["N", 0.8333, 0.1667, 0.059], ["Ga", 0.0, 0.5, 0.0947], ["Ga", 0.1667, 0.8333, 0.0947], ["Ga", 0.0, 0.0, 0.0947], ["Ga", 0.1667, 0.3333, 0.0947], ["Ga", 0.3333, 0.6667, 0.0947], ["Ga", 0.3333, 0.1667, 0.0947], ["Ga", 0.5, 0.5, 0.0947], ["Ga", 0.6667, 0.8333, 0.0947], ["Ga", 0.5, 0.0, 0.0947], ["Ga", 0.6667, 0.3333, 0.0947], ["Ga", 0.8333, 0.6667, 0.0947], ["Ga", 0.8333, 0.1667, 0.0947], ["N", 0.1667, 0.6667, 0.1064], ["N", 0.3333, 1.0, 0.1064], ["N", 0.1667, 0.1667, 0.1064], ["N", 0.3333, 0.5, 0.1064], ["N", 0.5, 0.8333, 0.1064], ["N", 0.5, 0.3333, 0.1064], ["N", 0.6667, 0.6667, 0.1064], ["N", 0.8333, 1.0, 0.1064], ["N", 0.6667, 0.1667, 0.1064], ["N", 0.8333, 0.5, 0.1064], ["N", 0.0, 0.8333, 0.1064], ["N", 1.0, 0.3333, 0.1064], ["Ga", 0.1667, 0.6667, 0.142], ["Ga", 0.3333, 1.0, 0.142], ["Ga", 0.1667, 0.1667, 0.142], ["Ga", 0.3333, 0.5, 0.142], ["Ga", 0.5, 0.8333, 0.142], ["Ga", 0.5, 0.3333, 0.142], ["Ga", 0.6667, 0.6667, 0.142], ["Ga", 0.8333, 1.0, 0.142], ["Ga", 0.6667, 0.1667, 0.142], ["Ga", 0.8333, 0.5, 0.142], ["Ga", 0.0, 0.8333, 0.142], ["Ga", 1.0, 0.3333, 0.142], ["N", 0.0, 0.5, 0.1537], ["N", 0.1667, 0.8333, 0.1537], ["N", 0.0, 0.0, 0.1537], ["N", 0.1667, 0.3333, 0.1537], ["N", 0.3333, 0.6667, 0.1537], ["N", 0.3333, 0.1667, 0.1537], ["N", 0.5, 0.5, 0.1537], ["N", 0.6667, 0.8333, 0.1537], ["N", 0.5, 0.0, 0.1537], ["N", 0.6667, 0.3333, 0.1537], ["N", 0.8333, 0.6667, 0.1537], ["N", 0.8333, 0.1667, 0.1537], ["Ga", 0.0, 0.5, 0.1894], ["Ga", 0.1667, 0.8333, 0.1894], ["Ga", 0.0, 0.0, 0.1894], ["Ga", 0.1667, 0.3333, 0.1894], ["Ga", 0.3333, 0.6667, 0.1894], ["Ga", 0.3333, 0.1667, 0.1894], ["Ga", 0.5, 0.5, 0.1894], ["Ga", 0.6667, 0.8333, 0.1894], ["Ga", 0.5, 0.0, 0.1894], ["Ga", 0.6667, 0.3333, 0.1894], ["Ga", 0.8333, 0.6667, 0.1894], ["Ga", 0.8333, 0.1667, 0.1894], ["N", 0.1667, 0.6667, 0.201], ["N", 0.3333, 1.0, 0.201], ["N", 0.1667, 0.1667, 0.201], ["N", 0.3333, 0.5, 0.201], ["N", 0.5, 0.8333, 0.201], ["N", 0.5, 0.3333, 0.201], ["N", 0.6667, 0.6667, 0.201], ["N", 0.8333, 1.0, 0.201], ["N", 0.6667, 0.1667, 0.201], ["N", 0.8333, 0.5, 0.201], ["N", 0.0, 0.8333, 0.201], ["N", 1.0, 0.3333, 0.201], ["H", 0.3333, 1.0, 0.2196], ["H", 0.1667, 0.1667, 0.2196], ["H", 0.3333, 0.5, 0.2196], ["H", 0.5, 0.8333, 0.2196], ["H", 0.6667, 0.6667, 0.2196], ["H", 0.6667, 0.1667, 0.2196], ["H", 0.8333, 0.5, 0.2196], ["H", 0.0, 0.8333, 0.2196], ["H", 1.0, 0.3333, 0.2196], ["Ba", 0.4967, 0.8089, 0.572], ["O", 0.739, 0.104, 0.7491], ["Ba", 0.4637, 0.7721, 0.9351], ["Ba", 0.2398, 0.2561, 0.6214], ["Ba", 0.772, 0.5379, 0.5695], ["O", 0.3685, 0.5234, 0.7384], ["O", 0.0696, 0.0932, 0.9007], ["O", 0.3143, 0.1667, 0.8948], ["O", 0.1378, 0.4222, 0.7217], ["O", 0.4856, 0.9639, 0.9651], ["Ba", 0.4844, 0.1406, 0.9358], ["O", 0.4329, 0.5385, 0.6359], ["B", 0.6006, 0.5573, 0.6921], ["O", 0.1867, 0.0413, 0.9308], ["Ba", 0.9877, 0.2425, 0.9292], ["B", 0.4651, 0.9522, 0.8365], ["Ba", 0.962, 0.8333, 0.6788], ["B", 0.8087, 0.5375, 0.8838], ["O", 0.6972, 0.1038, 0.7079], ["B", 0.9591, 0.4358, 0.7909], ["N", 0.5081, 0.9348, 0.6824], ["O", 0.4966, 0.8731, 0.8208], ["O", 0.0669, 0.5315, 0.7804], ["O", 0.4116, 0.8173, 0.7608], ["Ba", 0.653, 0.8592, 0.6462], ["B", 0.2068, 0.4913, 0.957], ["O", 0.1364, 0.4006, 0.8846], ["B", 0.4004, 0.3532, 0.5553], ["O", 0.167, 0.3887, 0.8309], ["Ba", 0.9565, 0.1663, 0.7208], ["Ba", 0.5718, 0.7569, 0.858], ["N", 0.862, 0.7708, 0.6333], ["B", 0.6654, 0.1307, 0.7319], ["B", 0.3607, 0.8343, 0.6817], ["O", 0.7955, 0.6692, 0.9668], ["O", 0.114, 0.6809, 0.5804], ["B", 0.9775, 0.8572, 0.6219], ["N", 0.7752, 0.393, 0.8813], ["O", 0.684, 0.8057, 0.9654], ["O", 0.8754, 0.8559, 0.8482], ["B", 0.2455, 0.4064, 0.7317], ["O", 0.1, 0.9377, 0.6126], ["O", 0.0069, 0.566, 0.544], ["O", 0.985, 0.1733, 0.597], ["B", 0.1063, 0.6894, 0.556], ["O", 0.1594, 0.4946, 0.9346], ["N", 0.4087, 0.8908, 0.8602], ["B", 0.0425, 0.589, 0.6831], ["O", 0.0065, 0.6327, 0.7014], ["O", 0.7538, 0.2542, 0.9186], ["N", 0.7204, 0.0398, 0.6075], ["B", 0.048, 0.1328, 0.6682], ["O", 0.039, 0.0211, 0.9643], ["B", 0.2993, 0.4084, 0.8299], ["O", 0.5144, 0.4772, 0.5466], ["O", 0.0778, 0.2629, 0.6601], ["Ba", 0.5512, 0.8103, 0.7231], ["O", 0.5585, 0.0422, 0.546], ["Ba", 0.8501, 0.4829, 0.9426], ["Ba", 0.4019, 0.1315, 0.672], ["B", 0.684, 0.178, 0.5465], ["O", 0.2921, 0.1305, 0.9682], ["O", 0.4897, 0.0812, 0.83], ["Ba", 0.6442, 0.4888, 0.6398], ["O", 0.1748, 0.8172, 0.5441], ["Ba", 0.0505, 0.1456, 0.8565], ["Ba", 0.1883, 0.0305, 0.5684], ["B", 0.6704, 0.6729, 0.9662], ["O", 0.5221, 0.4215, 0.6919], ["O", 0.7654, 0.4109, 0.6093], ["N", 0.3144, 0.28, 0.827], ["O", 0.1773, 0.3645, 0.9677], ["B", 0.2594, 0.4969, 0.8895], ["O", 0.4525, 0.2398, 0.6324], ["B", 0.7768, 0.2789, 0.8939], ["Ba", 0.1884, 0.6613, 0.7376], ["Ba", 0.4703, 0.3352, 0.7418], ["O", 0.2615, 0.8535, 0.6694], ["O", 0.5409, 0.5584, 0.9678], ["O", 0.3162, 0.71, 0.6949], ["Ba", 0.1, 0.4196, 0.5697], ["O", 0.2851, 0.619, 0.9689], ["Ba", 0.5628, 0.1891, 0.5967], ["B", 0.8508, 0.098, 0.6001], ["O", 0.6752, 0.1746, 0.6679], ["B", 0.8669, 0.7404, 0.8541], ["O", 0.8997, 0.3352, 0.9749], ["O", 0.8107, 0.6058, 0.9048], ["B", 0.1949, 0.1068, 0.9075], ["N", 0.7128, 0.9264, 0.899], ["O", 0.373, 0.9003, 0.9063], ["O", 0.8114, 0.1804, 0.545], ["B", 0.7565, 0.0511, 0.8896], ["O", 0.055, 0.5338, 0.6637], ["N", 0.2781, 0.2694, 0.5391], ["Ba", 0.1756, 0.7209, 0.6254], ["O", 0.3841, 0.5934, 0.8924], ["O", 0.5705, 0.171, 0.7361], ["B", 0.369, 0.2588, 0.8071], ["B", 0.3607, 0.5887, 0.6224], ["O", 0.6335, 0.3297, 0.9653], ["O", 0.4018, 0.3042, 0.5783], ["B", 0.8329, 0.8906, 0.5479], ["Ba", 0.3471, 0.6511, 0.796], ["O", 0.2269, 0.4991, 0.6139], ["Ba", 0.8788, 0.8515, 0.9214], ["N", 0.6741, 0.6932, 0.6906], ["N", 0.6947, 0.8123, 0.5468], ["O", 0.2267, 0.2731, 0.7322], ["Ba", 0.5554, 0.0644, 0.7836], ["O", 0.9184, 0.0412, 0.6783], ["O", 0.4184, 0.7317, 0.6194], ["N", 0.9707, 0.9623, 0.5452], ["O", 0.3011, 0.6203, 0.5457], ["N", 0.8098, 0.1823, 0.8798], ["B", 0.6238, 0.0717, 0.6849], ["B", 0.388, 0.8973, 0.8834], ["Ba", 0.5009, 0.252, 0.8608], ["Ba", 0.2885, 0.4803, 0.6788], ["O", 0.8568, 0.348, 0.803], ["O", 0.4174, 0.5365, 0.831], ["N", 0.673, 0.3016, 0.5474], ["Ba", 0.8781, 0.2929, 0.6392], ["B", 0.1717, 0.0673, 0.9552], ["O", 0.151, 0.0972, 0.6674], ["Ba", 0.9703, 0.4417, 0.8498], ["O", 0.424, 0.243, 0.7879], ["N", 0.8508, 0.6188, 0.8606]]}, "structure_after_r2scan": {"lattice_angstrom": [[9.567, 5.524, 0.0], [-9.567, 5.524, 0.0], [0.0, 0.0, 54.857]], "sites_fractional": [["Ga", 0.0034, 0.5085, 0.5112], ["Ga", 0.1702, 0.8329, 0.5102], ["Ga", 0.9965, 0.9992, 0.5113], ["Ga", 0.1873, 0.3259, 0.5129], ["Ga", 0.3257, 0.6556, 0.5138], ["Ga", 0.3288, 0.181, 0.5117], ["Ga", 0.5011, 0.4971, 0.5131], ["Ga", 0.667, 0.8317, 0.513], ["Ga", 0.5054, 0.0049, 0.5122], ["Ga", 0.662, 0.327, 0.514], ["Ga", 0.8335, 0.6659, 0.5042], ["Ga", 0.8349, 0.1678, 0.5119], ["N", 0.1697, 0.6681, 0.4988], ["N", 0.336, 0.0082, 0.5019], ["N", 0.1571, 0.1561, 0.4971], ["N", 0.3388, 0.4994, 0.4998], ["N", 0.4965, 0.83, 0.502], ["N", 0.5036, 0.3348, 0.4997], ["N", 0.6645, 0.6642, 0.4996], ["N", 0.8298, 0.9997, 0.4995], ["N", 0.6694, 0.1678, 0.4988], ["N", 0.8304, 0.4954, 0.4997], ["N", 0.0021, 0.8328, 0.4992], ["N", 0.0114, 0.3381, 0.5032], ["Ga", 0.168, 0.6667, 0.4639], ["Ga", 0.335, 0.0028, 0.465], ["Ga", 0.1655, 0.1658, 0.4631], ["Ga", 0.3339, 0.5, 0.4647], ["Ga", 0.4991, 0.8326, 0.4655], ["Ga", 0.5011, 0.3339, 0.4646], ["Ga", 0.6634, 0.666, 0.4637], ["Ga", 0.8326, 0.0003, 0.4644], ["Ga", 0.667, 0.167, 0.4642], ["Ga", 0.832, 0.4964, 0.4637], ["Ga", 0.0022, 0.8357, 0.4633], ["Ga", 0.0026, 0.3334, 0.4656], ["N", 0.0, 0.5, 0.4525], ["N", 0.1667, 0.8333, 0.4525], ["N", 0.0, 0.0, 0.4525], ["N", 0.1667, 0.3333, 0.4525], ["N", 0.3333, 0.6667, 0.4525], ["N", 0.3333, 0.1667, 0.4525], ["N", 0.5, 0.5, 0.4525], ["N", 0.6667, 0.8333, 0.4525], ["N", 0.5, 0.0, 0.4525], ["N", 0.6667, 0.3333, 0.4525], ["N", 0.8333, 0.6667, 0.4525], ["N", 0.8333, 0.1667, 0.4525], ["Ga", 0.0, 0.5, 0.4168], ["Ga", 0.1667, 0.8333, 0.4168], ["Ga", 0.0, 0.0, 0.4168], ["Ga", 0.1667, 0.3333, 0.4168], ["Ga", 0.3333, 0.6667, 0.4168], ["Ga", 0.3333, 0.1667, 0.4168], ["Ga", 0.5, 0.5, 0.4168], ["Ga", 0.6667, 0.8333, 0.4168], ["Ga", 0.5, 0.0, 0.4168], ["Ga", 0.6667, 0.3333, 0.4168], ["Ga", 0.8333, 0.6667, 0.4168], ["Ga", 0.8333, 0.1667, 0.4168], ["N", 0.1667, 0.6667, 0.4051], ["N", 0.3333, 1.0, 0.4051], ["N", 0.1667, 0.1667, 0.4051], ["N", 0.3333, 0.5, 0.4051], ["N", 0.5, 0.8333, 0.4051], ["N", 0.5, 0.3333, 0.4051], ["N", 0.6667, 0.6667, 0.4051], ["N", 0.8333, 1.0, 0.4051], ["N", 0.6667, 0.1667, 0.4051], ["N", 0.8333, 0.5, 0.4051], ["N", 0.0, 0.8333, 0.4051], ["N", 1.0, 0.3333, 0.4051], ["Ga", 0.1667, 0.6667, 0.3694], ["Ga", 0.3333, 1.0, 0.3694], ["Ga", 0.1667, 0.1667, 0.3694], ["Ga", 0.3333, 0.5, 0.3694], ["Ga", 0.5, 0.8333, 0.3694], ["Ga", 0.5, 0.3333, 0.3694], ["Ga", 0.6667, 0.6667, 0.3694], ["Ga", 0.8333, 1.0, 0.3694], ["Ga", 0.6667, 0.1667, 0.3694], ["Ga", 0.8333, 0.5, 0.3694], ["Ga", 0.0, 0.8333, 0.3694], ["Ga", 1.0, 0.3333, 0.3694], ["N", 0.0, 0.5, 0.3578], ["N", 0.1667, 0.8333, 0.3578], ["N", 0.0, 0.0, 0.3578], ["N", 0.1667, 0.3333, 0.3578], ["N", 0.3333, 0.6667, 0.3578], ["N", 0.3333, 0.1667, 0.3578], ["N", 0.5, 0.5, 0.3578], ["N", 0.6667, 0.8333, 0.3578], ["N", 0.5, 0.0, 0.3578], ["N", 0.6667, 0.3333, 0.3578], ["N", 0.8333, 0.6667, 0.3578], ["N", 0.8333, 0.1667, 0.3578], ["Ga", 0.0, 0.5, 0.3221], ["Ga", 0.1667, 0.8333, 0.3221], ["Ga", 0.0, 0.0, 0.3221], ["Ga", 0.1667, 0.3333, 0.3221], ["Ga", 0.3333, 0.6667, 0.3221], ["Ga", 0.3333, 0.1667, 0.3221], ["Ga", 0.5, 0.5, 0.3221], ["Ga", 0.6667, 0.8333, 0.3221], ["Ga", 0.5, 0.0, 0.3221], ["Ga", 0.6667, 0.3333, 0.3221], ["Ga", 0.8333, 0.6667, 0.3221], ["Ga", 0.8333, 0.1667, 0.3221], ["N", 0.1667, 0.6667, 0.3104], ["N", 0.3333, 1.0, 0.3104], ["N", 0.1667, 0.1667, 0.3104], ["N", 0.3333, 0.5, 0.3104], ["N", 0.5, 0.8333, 0.3104], ["N", 0.5, 0.3333, 0.3104], ["N", 0.6667, 0.6667, 0.3104], ["N", 0.8333, 1.0, 0.3104], ["N", 0.6667, 0.1667, 0.3104], ["N", 0.8333, 0.5, 0.3104], ["N", 0.0, 0.8333, 0.3104], ["N", 1.0, 0.3333, 0.3104], ["H", 0.3333, 1.0, 0.2918], ["H", 0.1667, 0.1667, 0.2918], ["H", 0.3333, 0.5, 0.2918], ["H", 0.5, 0.8333, 0.2918], ["H", 0.6667, 0.6667, 0.2918], ["H", 0.6667, 0.1667, 0.2918], ["H", 0.8333, 0.5, 0.2918], ["H", 0.0, 0.8333, 0.2918], ["H", 1.0, 0.3333, 0.2918], ["Ga", 0.9866, 0.4751, 0.0006], ["Ga", 0.1679, 0.8315, 0.0058], ["Ga", 0.0053, 0.0074, 0.9976], ["Ga", 0.172, 0.3371, 0.0006], ["Ga", 0.3306, 0.6595, 0.0001], ["Ga", 0.331, 0.1646, 0.0012], ["Ga", 0.5029, 0.5009, 0.0002], ["Ga", 0.6678, 0.836, 0.9992], ["Ga", 0.5011, 0.9965, 0.9969], ["Ga", 0.6618, 0.3294, 0.997], ["Ga", 0.8306, 0.6652, 0.0004], ["Ga", 0.8408, 0.1894, 0.9998], ["N", 0.1582, 0.6579, 0.0109], ["N", 0.3357, 0.9981, 0.012], ["N", 0.1658, 0.1674, 0.0119], ["N", 0.3384, 0.5, 0.0125], ["N", 0.4981, 0.8288, 0.0108], ["N", 0.4972, 0.332, 0.0115], ["N", 0.6699, 0.6712, 0.0128], ["N", 0.8365, 0.0088, 0.0085], ["N", 0.6634, 0.1646, 0.0111], ["N", 0.8316, 0.4992, 0.011], ["N", 0.0001, 0.8363, 0.0103], ["N", 0.011, 0.3324, 0.0152], ["Ga", 0.1653, 0.6631, 0.0475], ["Ga", 0.3364, 0.0018, 0.0477], ["Ga", 0.1662, 0.1675, 0.0472], ["Ga", 0.3341, 0.4994, 0.0475], ["Ga", 0.5002, 0.8333, 0.0465], ["Ga", 0.5005, 0.334, 0.0469], ["Ga", 0.6662, 0.6671, 0.0476], ["Ga", 0.8339, 0.0022, 0.046], ["Ga", 0.6657, 0.1665, 0.0465], ["Ga", 0.8322, 0.4992, 0.0468], ["Ga", 0.9981, 0.834, 0.0474], ["Ga", 0.0014, 0.3328, 0.049], ["N", 0.0, 0.5, 0.059], ["N", 0.1667, 0.8333, 0.059], ["N", 0.0, 0.0, 0.059], ["N", 0.1667, 0.3333, 0.059], ["N", 0.3333, 0.6667, 0.059], ["N", 0.3333, 0.1667, 0.059], ["N", 0.5, 0.5, 0.059], ["N", 0.6667, 0.8333, 0.059], ["N", 0.5, 0.0, 0.059], ["N", 0.6667, 0.3333, 0.059], ["N", 0.8333, 0.6667, 0.059], ["N", 0.8333, 0.1667, 0.059], ["Ga", 0.0, 0.5, 0.0947], ["Ga", 0.1667, 0.8333, 0.0947], ["Ga", 0.0, 0.0, 0.0947], ["Ga", 0.1667, 0.3333, 0.0947], ["Ga", 0.3333, 0.6667, 0.0947], ["Ga", 0.3333, 0.1667, 0.0947], ["Ga", 0.5, 0.5, 0.0947], ["Ga", 0.6667, 0.8333, 0.0947], ["Ga", 0.5, 0.0, 0.0947], ["Ga", 0.6667, 0.3333, 0.0947], ["Ga", 0.8333, 0.6667, 0.0947], ["Ga", 0.8333, 0.1667, 0.0947], ["N", 0.1667, 0.6667, 0.1064], ["N", 0.3333, 1.0, 0.1064], ["N", 0.1667, 0.1667, 0.1064], ["N", 0.3333, 0.5, 0.1064], ["N", 0.5, 0.8333, 0.1064], ["N", 0.5, 0.3333, 0.1064], ["N", 0.6667, 0.6667, 0.1064], ["N", 0.8333, 1.0, 0.1064], ["N", 0.6667, 0.1667, 0.1064], ["N", 0.8333, 0.5, 0.1064], ["N", 0.0, 0.8333, 0.1064], ["N", 1.0, 0.3333, 0.1064], ["Ga", 0.1667, 0.6667, 0.142], ["Ga", 0.3333, 1.0, 0.142], ["Ga", 0.1667, 0.1667, 0.142], ["Ga", 0.3333, 0.5, 0.142], ["Ga", 0.5, 0.8333, 0.142], ["Ga", 0.5, 0.3333, 0.142], ["Ga", 0.6667, 0.6667, 0.142], ["Ga", 0.8333, 1.0, 0.142], ["Ga", 0.6667, 0.1667, 0.142], ["Ga", 0.8333, 0.5, 0.142], ["Ga", 0.0, 0.8333, 0.142], ["Ga", 1.0, 0.3333, 0.142], ["N", 0.0, 0.5, 0.1537], ["N", 0.1667, 0.8333, 0.1537], ["N", 0.0, 0.0, 0.1537], ["N", 0.1667, 0.3333, 0.1537], ["N", 0.3333, 0.6667, 0.1537], ["N", 0.3333, 0.1667, 0.1537], ["N", 0.5, 0.5, 0.1537], ["N", 0.6667, 0.8333, 0.1537], ["N", 0.5, 0.0, 0.1537], ["N", 0.6667, 0.3333, 0.1537], ["N", 0.8333, 0.6667, 0.1537], ["N", 0.8333, 0.1667, 0.1537], ["Ga", 0.0, 0.5, 0.1894], ["Ga", 0.1667, 0.8333, 0.1894], ["Ga", 0.0, 0.0, 0.1894], ["Ga", 0.1667, 0.3333, 0.1894], ["Ga", 0.3333, 0.6667, 0.1894], ["Ga", 0.3333, 0.1667, 0.1894], ["Ga", 0.5, 0.5, 0.1894], ["Ga", 0.6667, 0.8333, 0.1894], ["Ga", 0.5, 0.0, 0.1894], ["Ga", 0.6667, 0.3333, 0.1894], ["Ga", 0.8333, 0.6667, 0.1894], ["Ga", 0.8333, 0.1667, 0.1894], ["N", 0.1667, 0.6667, 0.201], ["N", 0.3333, 1.0, 0.201], ["N", 0.1667, 0.1667, 0.201], ["N", 0.3333, 0.5, 0.201], ["N", 0.5, 0.8333, 0.201], ["N", 0.5, 0.3333, 0.201], ["N", 0.6667, 0.6667, 0.201], ["N", 0.8333, 1.0, 0.201], ["N", 0.6667, 0.1667, 0.201], ["N", 0.8333, 0.5, 0.201], ["N", 0.0, 0.8333, 0.201], ["N", 1.0, 0.3333, 0.201], ["H", 0.3333, 1.0, 0.2196], ["H", 0.1667, 0.1667, 0.2196], ["H", 0.3333, 0.5, 0.2196], ["H", 0.5, 0.8333, 0.2196], ["H", 0.6667, 0.6667, 0.2196], ["H", 0.6667, 0.1667, 0.2196], ["H", 0.8333, 0.5, 0.2196], ["H", 0.0, 0.8333, 0.2196], ["H", 1.0, 0.3333, 0.2196], ["Ba", 0.4941, 0.8106, 0.5718], ["O", 0.6758, 0.0799, 0.7426], ["Ba", 0.4552, 0.7753, 0.9339], ["Ba", 0.2087, 0.25, 0.6245], ["Ba", 0.7609, 0.5384, 0.5703], ["O", 0.3544, 0.5291, 0.7475], ["O", 0.0319, 0.0634, 0.9037], ["O", 0.2627, 0.1434, 0.8886], ["O", 0.1342, 0.4661, 0.7279], ["O", 0.4864, 0.97, 0.9647], ["Ba", 0.4884, 0.1517, 0.9356], ["O", 0.3879, 0.535, 0.6372], ["B", 0.5759, 0.5658, 0.6927], ["O", 0.2065, 0.0752, 0.9303], ["Ba", 0.9693, 0.2234, 0.9311], ["B", 0.4421, 0.9367, 0.8347], ["Ba", 0.9275, 0.8352, 0.6786], ["B", 0.785, 0.51, 0.8836], ["O", 0.6752, 0.161, 0.7028], ["B", 0.9292, 0.4268, 0.7912], ["N", 0.4811, 0.9403, 0.6876], ["O", 0.4667, 0.85, 0.8199], ["O", 0.0342, 0.5283, 0.7813], ["O", 0.3671, 0.8149, 0.7608], ["Ba", 0.6103, 0.8654, 0.6447], ["B", 0.1895, 0.4883, 0.9572], ["O", 0.1118, 0.3746, 0.8871], ["B", 0.3936, 0.3553, 0.556], ["O", 0.1548, 0.377, 0.8322], ["Ba", 0.9291, 0.2117, 0.7217], ["Ba", 0.5428, 0.7393, 0.8568], ["N", 0.8232, 0.7866, 0.6324], ["B", 0.6166, 0.1334, 0.727], ["B", 0.3371, 0.8447, 0.6827], ["O", 0.7939, 0.6687, 0.9666], ["O", 0.0803, 0.6868, 0.5804], ["B", 0.9409, 0.8699, 0.6211], ["N", 0.7448, 0.3634, 0.881], ["O", 0.6784, 0.8021, 0.9652], ["O", 0.8662, 0.8364, 0.8533], ["B", 0.2336, 0.4329, 0.7356], ["O", 0.065, 0.9474, 0.612], ["O", 0.9969, 0.5691, 0.5433], ["O", 0.9456, 0.1912, 0.6014], ["B", 0.0887, 0.6933, 0.5558], ["O", 0.124, 0.4884, 0.9367], ["N", 0.4084, 0.8991, 0.8603], ["B", 0.0763, 0.6375, 0.684], ["O", 0.0091, 0.6707, 0.6995], ["O", 0.7531, 0.2501, 0.9198], ["N", 0.6763, 0.0281, 0.6037], ["B", 0.0391, 0.1421, 0.6746], ["O", 0.0405, 0.0255, 0.9634], ["B", 0.2859, 0.3952, 0.8296], ["O", 0.5082, 0.4788, 0.547], ["O", 0.0518, 0.2678, 0.6671], ["Ba", 0.5159, 0.8062, 0.7262], ["O", 0.554, 0.0393, 0.5457], ["Ba", 0.8568, 0.4842, 0.9417], ["Ba", 0.3816, 0.1417, 0.677], ["B", 0.677, 0.1766, 0.5471], ["O", 0.2916, 0.1262, 0.9689], ["O", 0.4537, 0.0582, 0.8263], ["Ba", 0.6123, 0.503, 0.6394], ["O", 0.169, 0.8197, 0.544], ["Ba", 0.0558, 0.1304, 0.8582], ["Ba", 0.1856, 0.0328, 0.569], ["B", 0.6675, 0.6702, 0.9661], ["O", 0.5007, 0.4297, 0.6933], ["O", 0.7489, 0.4224, 0.6113], ["N", 0.2979, 0.2638, 0.8277], ["O", 0.1704, 0.3628, 0.9674], ["B", 0.231, 0.4809, 0.8906], ["O", 0.4309, 0.2467, 0.6361], ["B", 0.7561, 0.2577, 0.8946], ["Ba", 0.1402, 0.6876, 0.741], ["Ba", 0.4456, 0.3454, 0.7437], ["O", 0.252, 0.8694, 0.6673], ["O", 0.5391, 0.5545, 0.9677], ["O", 0.2684, 0.715, 0.6955], ["Ba", 0.0802, 0.4188, 0.5703], ["O", 0.2799, 0.6172, 0.9682], ["Ba", 0.5469, 0.1957, 0.6], ["B", 0.8114, 0.1036, 0.6007], ["O", 0.6663, 0.1147, 0.6605], ["B", 0.8588, 0.7191, 0.8569], ["O", 0.8943, 0.3323, 0.9754], ["O", 0.7792, 0.5759, 0.9044], ["B", 0.1676, 0.0957, 0.9066], ["N", 0.6773, 0.8969, 0.8995], ["O", 0.3711, 0.9132, 0.9062], ["O", 0.8068, 0.1829, 0.545], ["B", 0.7271, 0.0241, 0.8906], ["O", 0.0599, 0.5593, 0.665], ["N", 0.2773, 0.2674, 0.5389], ["Ba", 0.1455, 0.7303, 0.6256], ["O", 0.3517, 0.5859, 0.8927], ["O", 0.5183, 0.1663, 0.7331], ["B", 0.3409, 0.2396, 0.8068], ["B", 0.3154, 0.5824, 0.6231], ["O", 0.6363, 0.3343, 0.9654], ["O", 0.3896, 0.312, 0.5795], ["B", 0.8352, 0.8988, 0.5482], ["Ba", 0.3179, 0.626, 0.7936], ["O", 0.1792, 0.4915, 0.6158], ["Ba", 0.8459, 0.8226, 0.9187], ["N", 0.6402, 0.7013, 0.6898], ["N", 0.6976, 0.8132, 0.5468], ["O", 0.2134, 0.3038, 0.7284], ["Ba", 0.5098, 0.0503, 0.7811], ["O", 0.929, 0.054, 0.6895], ["O", 0.3769, 0.7242, 0.6177], ["N", 0.9731, 0.9798, 0.5456], ["O", 0.2894, 0.6151, 0.5459], ["N", 0.7799, 0.155, 0.8808], ["B", 0.6061, 0.0691, 0.6826], ["B", 0.3869, 0.9059, 0.8834], ["Ba", 0.4765, 0.2159, 0.8603], ["Ba", 0.2666, 0.4855, 0.6825], ["O", 0.8281, 0.3299, 0.8023], ["O", 0.404, 0.5227, 0.8279], ["N", 0.6619, 0.2978, 0.548], ["Ba", 0.8821, 0.3185, 0.6402], ["B", 0.175, 0.0769, 0.9548], ["O", 0.1343, 0.1044, 0.6671], ["Ba", 0.9387, 0.4036, 0.8501], ["O", 0.3842, 0.2203, 0.7864], ["N", 0.8435, 0.594, 0.8609]]}, "definitions": "The barrier for holes is the channel's valence edge less the insulator's, and that for electrons is the insulator's conduction edge less the channel's. By our own rule, the glass's valence edge passes over one filled level for every 20 anions, which in oxides usually puts it 0.2 to 0.7 eV under the highest, and with nitrogen can put it further. Its conduction edge passes over up to as many empty levels that are spread over fewer than ten atoms.", "run_times": ["r²SCAN and HSE06 on the channel's crystal (4 atoms): 11 s on 16 vCPUs (Intel Xeon).", "melt, quench and vibrations of the glass with PET-MAD, 6 runs (111 atoms): 1,633 to 2,477 s each on 4 vCPUs (AMD EPYC).", "r²SCAN relaxation of the glass in the DFT code, 6 runs (111 atoms): 252 to 804 s each on 16 vCPUs (AMD EPYC, Intel Xeon).", "levels of the glass in the DFT code, once with HSE06 and twice with dielectric-dependent PBE0, 6 runs (111 atoms): 382 to 798 s each on 16 vCPUs (Intel Xeon).", "melt and quench of the insulator on the channel with PET-MAD, 10 runs (296 atoms): 1,240 to 1,896 s each on 16 vCPUs (AMD EPYC).", "r²SCAN relaxation of the stack in the DFT code, 10 runs (386 atoms): 571 to 1,729 s each on 16 vCPUs (AMD EPYC, Intel Xeon)."]}